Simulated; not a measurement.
{"material": "amorphous Si₀.₉Al₀.₁O₁.₆₇N₀.₁₉ on InP", "family": "amorphous insulators on silicon, germanium and other cubic channels", "design": {"channel": "InP", "host": "Si", "guest": "Al", "share": 0.1, "nitrogen": 0.1}, "what": "one cell of amorphous Si₀.₉Al₀.₁O₁.₆₇N₀.₁₉", "formula": "Al4N8O68Si37", "method": "Quenched from the melt with the learned potential PET-MAD, which also gave the vibrations, and relaxed with its cell in r²SCAN (our DFT code). The gap with vibrations is from one snapshot, so its difference from the gap at rest is noisy. A gap is at Γ. It passes over one filled level for every 20 anions, and up to as many empty ones that are spread over fewer than ten atoms. The optical permittivity is from r²SCAN in VASP.", "check_against_measurements": {"summary": "This method failed its check, against internal photoemission from one group on 12 channels and photoemission from seven groups on silicon. Between channels, a change in the insulator's conduction edge over the channel's valence edge was 0.68 eV off (root mean square), where 0.5 was allowed and predicting no change gives 0.70. A change of insulator was 0.69 eV off for electrons, against 0.64, and 0.87 for holes, against 0.92. Without silica, both were about twice as far off as predicting no change. Against internal photoemission, the conduction edges of insulators other than silica lay 0.5 eV too low on silicon, on average, and 0.5 eV too high on germanium. Barriers for holes were 0.7 eV too high on average, and Al₂O₃'s and HfO₂'s on silicon 0.9 to 2.3 eV too high. Nine of the alloy channels weren't compared, SiGe among them. The channel's gap, which the barrier for electrons subtracts, is unchecked, as are the density, the permittivity and the bonds.", "properties": {}}, "caveats": ["By our own rule, a cell is partly crystallised if its cations' strongest Bragg peak is over half a perfect crystal's. Glassy ones have 0.15 to 0.4 of it, and some lie between.", "The hybrid's gaps of these glasses can miss those of real films by about 2 eV either way. Silica's is 9.9 eV against a measured 8.9 (Afanas'ev and Stesmans, 2000)."], "quench_ps": 13.8, "partly_crystallised": false, "density_g_cm3": 2.329, "optical_permittivity_zz": 2.331, "gap_ev": {"r2scan": 5.417, "hse06": 6.448, "dielectric_dependent_pbe0": 8.951, "dielectric_dependent_pbe0_with_vibrations": 7.873}, "cations": {"Al": {"anions_around": 4.0, "median_bond_angstrom": 1.743}, "Si": {"anions_around": 3.946, "median_bond_angstrom": 1.624}}, "largest_force_left_ev_angstrom": 0.048, "structure_from_learned_potential": {"lattice_angstrom": [[11.848, 0.0, 0.0], [0.0, 11.848, 0.0], [0.0, 0.0, 11.848]], "sites_fractional": [["O", 0.232, 0.8691, 0.1316], ["Al", 0.1532, 0.7295, 0.8563], ["O", 0.2702, 0.0246, 0.9877], ["O", 0.7441, 0.9688, 0.7845], ["Si", 0.8642, 0.9557, 0.8441], ["O", 0.9873, 0.5603, 0.2556], ["Si", 0.085, 0.3302, 0.7088], ["O", 0.6335, 0.1497, 0.9592], ["Si", 0.5483, 0.1736, 0.8524], ["O", 0.0858, 0.119, 0.8891], ["O", 0.0713, 0.0179, 0.0757], ["Si", 0.544, 0.3673, 0.1941], ["O", 0.5312, 0.8012, 0.4028], ["Si", 0.6536, 0.5728, 0.289], ["O", 0.1441, 0.8448, 0.3278], ["O", 0.6979, 0.723, 0.5287], ["Si", 0.081, 0.5544, 0.1531], ["Si", 0.4705, 0.779, 0.9195], ["N", 0.8632, 0.8209, 0.9091], ["Si", 0.0218, 0.3648, 0.4843], ["O", 0.3659, 0.8764, 0.699], ["O", 0.4534, 0.9046, 0.9635], ["N", 0.5674, 0.5689, 0.4111], ["O", 0.9775, 0.2209, 0.0643], ["O", 0.7639, 0.2951, 0.544], ["Si", 0.0697, 0.5148, 0.9047], ["O", 0.4119, 0.496, 0.8932], ["O", 0.2219, 0.8759, 0.5319], ["Si", 0.3255, 0.5876, 0.9439], ["O", 0.8416, 0.72, 0.7088], ["O", 0.7777, 0.3898, 0.7754], ["Si", 0.0748, 0.0721, 0.7603], ["O", 0.5059, 0.3026, 0.8616], ["O", 0.205, 0.3573, 0.652], ["O", 0.6884, 0.84, 0.0656], ["O", 0.6091, 0.2542, 0.1586], ["O", 0.9219, 0.8136, 0.3082], ["Si", 0.7572, 0.4535, 0.8928], ["Si", 0.4565, 0.4648, 0.3954], ["O", 0.8833, 0.0503, 0.9442], ["O", 0.2539, 0.2501, 0.4569], ["O", 0.7968, 0.5293, 0.5949], ["Si", 0.2567, 0.376, 0.5186], ["Si", 0.8724, 0.6918, 0.8444], ["O", 0.3495, 0.9245, 0.3541], ["Al", 0.9801, 0.2003, 0.2289], ["Si", 0.8831, 0.9379, 0.261], ["Si", 0.3086, 0.572, 0.2059], ["O", 0.9169, 0.4218, 0.4239], ["O", 0.7941, 0.5873, 0.8815], ["O", 0.1671, 0.7773, 0.7209], ["N", 0.191, 0.5835, 0.9032], ["Si", 0.9328, 0.3635, 0.0719], ["O", 0.4045, 0.5144, 0.2749], ["O", 0.1933, 0.4966, 0.2018], ["Si", 0.2321, 0.8824, 0.6669], ["Si", 0.7776, 0.6566, 0.6101], ["O", 0.4647, 0.0915, 0.0852], ["O", 0.8789, 0.9187, 0.1244], ["O", 0.6301, 0.4611, 0.9381], ["O", 0.5396, 0.777, 0.8025], ["Si", 0.2229, 0.9257, 0.4063], ["Si", 0.1871, 0.7761, 0.2185], ["O", 0.131, 0.8488, 0.9376], ["Si", 0.4791, 0.8988, 0.3236], ["Si", 0.4921, 0.8273, 0.683], ["N", 0.3722, 0.447, 0.502], ["O", 0.4679, 0.3862, 0.0776], ["O", 0.1817, 0.0048, 0.7108], ["O", 0.4989, 0.8589, 0.1934], ["O", 0.4352, 0.0981, 0.8647], ["O", 0.7602, 0.9465, 0.3235], ["Si", 0.564, 0.6964, 0.4813], ["O", 0.6306, 0.4721, 0.2002], ["Si", 0.7402, 0.1716, 0.5005], ["Si", 0.5945, 0.1386, 0.0903], ["N", 0.9082, 0.3498, 0.2125], ["O", 0.967, 0.9854, 0.7558], ["O", 0.1021, 0.6917, 0.1448], ["O", 0.4941, 0.7181, 0.5974], ["O", 0.8309, 0.3825, 0.9854], ["Si", 0.8232, 0.8184, 0.0521], ["N", 0.0269, 0.4754, 0.04], ["Si", 0.1523, 0.1842, 0.3942], ["Al", 0.8204, 0.3904, 0.6375], ["O", 0.7137, 0.1644, 0.3676], ["Si", 0.5859, 0.7755, 0.1279], ["N", 0.7938, 0.5706, 0.311], ["Si", 0.1745, 0.9376, 0.0294], ["O", 0.9793, 0.3769, 0.6214], ["O", 0.8584, 0.6987, 0.1053], ["O", 0.6748, 0.0593, 0.1653], ["O", 0.1709, 0.051, 0.4105], ["Si", 0.5039, 0.4098, 0.9463], ["O", 0.5062, 0.3504, 0.3264], ["O", 0.6083, 0.1381, 0.7365], ["Si", 0.8879, 0.4641, 0.2979], ["O", 0.0013, 0.6357, 0.8528], ["O", 0.1211, 0.2153, 0.266], ["O", 0.5741, 0.9297, 0.648], ["O", 0.3427, 0.5919, 0.0774], ["Si", 0.6693, 0.0247, 0.682], ["O", 0.9353, 0.0657, 0.2712], ["O", 0.5278, 0.7098, 0.0219], ["Al", 0.8836, 0.6849, 0.2499], ["O", 0.0341, 0.2311, 0.4595], ["O", 0.1364, 0.4334, 0.4665], ["Si", 0.404, 0.0298, 0.978], ["O", 0.2858, 0.6939, 0.2634], ["O", 0.3501, 0.7163, 0.8957], ["O", 0.6313, 0.6898, 0.2216], ["Si", 0.6735, 0.0481, 0.3019], ["O", 0.0588, 0.1964, 0.7022], ["O", 0.5484, 0.0151, 0.3448], ["Si", 0.0008, 0.1, 0.9931], ["O", 0.0582, 0.4026, 0.8235], ["N", 0.7467, 0.0587, 0.5722]]}, "structure_after_r2scan": {"lattice_angstrom": [[12.282, 0.004, 0.175], [0.004, 11.456, -0.321], [0.175, -0.321, 11.903]], "sites_fractional": [["O", 0.206, 0.909, 0.151], ["Al", 0.2004, 0.731, 0.8605], ["O", 0.2633, 0.0518, 0.9994], ["O", 0.7613, 0.9589, 0.7695], ["Si", 0.871, 0.9519, 0.8368], ["O", 0.9817, 0.5814, 0.2536], ["Si", 0.0884, 0.3249, 0.6996], ["O", 0.6299, 0.1153, 0.9603], ["Si", 0.5521, 0.1476, 0.8566], ["O", 0.0802, 0.1321, 0.8809], ["O", 0.0562, 0.0258, 0.061], ["Si", 0.5543, 0.3701, 0.1827], ["O", 0.5215, 0.7995, 0.4228], ["Si", 0.6595, 0.5761, 0.2931], ["O", 0.1549, 0.8249, 0.3398], ["O", 0.6935, 0.7156, 0.5376], ["Si", 0.0785, 0.5663, 0.1546], ["Si", 0.457, 0.7737, 0.94], ["N", 0.8659, 0.8205, 0.9071], ["Si", 0.03, 0.3818, 0.4831], ["O", 0.3749, 0.8833, 0.6957], ["O", 0.4183, 0.8969, 0.9948], ["N", 0.5662, 0.5662, 0.4075], ["O", 0.9721, 0.2321, 0.0604], ["O", 0.7937, 0.2817, 0.5455], ["Si", 0.0683, 0.5115, 0.9006], ["O", 0.4185, 0.482, 0.8833], ["O", 0.2267, 0.8788, 0.537], ["Si", 0.3185, 0.5594, 0.938], ["O", 0.8476, 0.7101, 0.7051], ["O", 0.8001, 0.3797, 0.7838], ["Si", 0.0776, 0.069, 0.7553], ["O", 0.5122, 0.2811, 0.8694], ["O", 0.2041, 0.3532, 0.6409], ["O", 0.6812, 0.8293, 0.0573], ["O", 0.6216, 0.2552, 0.1429], ["O", 0.9256, 0.8346, 0.2944], ["Si", 0.7617, 0.4543, 0.8959], ["Si", 0.4492, 0.4716, 0.3859], ["O", 0.8816, 0.0605, 0.9319], ["O", 0.2505, 0.2551, 0.4347], ["O", 0.782, 0.5152, 0.6003], ["Si", 0.2567, 0.381, 0.5098], ["Si", 0.8754, 0.6842, 0.8402], ["O", 0.3493, 0.9239, 0.3619], ["Al", 0.9799, 0.2114, 0.2251], ["Si", 0.8719, 0.9536, 0.2533], ["Si", 0.3016, 0.5737, 0.1994], ["O", 0.9326, 0.4492, 0.4294], ["O", 0.7842, 0.5937, 0.8815], ["O", 0.1949, 0.7679, 0.7238], ["N", 0.1914, 0.5728, 0.8912], ["Si", 0.931, 0.3765, 0.0751], ["O", 0.3897, 0.5378, 0.2834], ["O", 0.1809, 0.5161, 0.2193], ["Si", 0.2452, 0.8812, 0.6696], ["Si", 0.7738, 0.6493, 0.6118], ["O", 0.4568, 0.1063, 0.0881], ["O", 0.8576, 0.9346, 0.1175], ["O", 0.6333, 0.4552, 0.9255], ["O", 0.5218, 0.7819, 0.822], ["Si", 0.2248, 0.9223, 0.4118], ["Si", 0.1863, 0.7891, 0.2103], ["O", 0.1576, 0.852, 0.9415], ["Si", 0.4767, 0.8957, 0.3407], ["Si", 0.4927, 0.8216, 0.6962], ["N", 0.3722, 0.4486, 0.4963], ["O", 0.4825, 0.3934, 0.0728], ["O", 0.1898, 0.0034, 0.7212], ["O", 0.5046, 0.8576, 0.2093], ["O", 0.4412, 0.0712, 0.8677], ["O", 0.7525, 0.9492, 0.3184], ["Si", 0.563, 0.692, 0.4923], ["O", 0.6436, 0.471, 0.1999], ["Si", 0.7458, 0.1621, 0.4997], ["Si", 0.5884, 0.1292, 0.0909], ["N", 0.9126, 0.3631, 0.2167], ["O", 0.9779, 0.9738, 0.753], ["O", 0.1022, 0.7044, 0.1368], ["O", 0.4971, 0.7028, 0.6127], ["O", 0.8293, 0.4003, 0.9976], ["Si", 0.8146, 0.8207, 0.047], ["N", 0.0309, 0.4805, 0.0407], ["Si", 0.1496, 0.184, 0.3804], ["Al", 0.8346, 0.3846, 0.6443], ["O", 0.7021, 0.1689, 0.3738], ["Si", 0.5861, 0.7718, 0.1339], ["N", 0.7941, 0.5846, 0.3199], ["Si", 0.1708, 0.9574, 0.0334], ["O", 0.9878, 0.3836, 0.6211], ["O", 0.8531, 0.7039, 0.1039], ["O", 0.6466, 0.048, 0.1755], ["O", 0.1661, 0.0481, 0.4068], ["Si", 0.5119, 0.404, 0.94], ["O", 0.4947, 0.3576, 0.3042], ["O", 0.616, 0.1218, 0.7399], ["Si", 0.8929, 0.4818, 0.3067], ["O", 0.9902, 0.6131, 0.8481], ["O", 0.1184, 0.205, 0.2527], ["O", 0.5864, 0.9088, 0.6582], ["O", 0.3241, 0.5399, 0.0683], ["Si", 0.6794, 0.0089, 0.6775], ["O", 0.9206, 0.0843, 0.2706], ["O", 0.5148, 0.7033, 0.0358], ["Al", 0.877, 0.6993, 0.247], ["O", 0.0383, 0.2439, 0.447], ["O", 0.143, 0.4488, 0.4698], ["Si", 0.3927, 0.0345, 0.9884], ["O", 0.2976, 0.7149, 0.2095], ["O", 0.3449, 0.7002, 0.9097], ["O", 0.6385, 0.6926, 0.2247], ["Si", 0.6596, 0.0467, 0.31], ["O", 0.0612, 0.1864, 0.6856], ["O", 0.5445, 0.0146, 0.3685], ["Si", 0.9941, 0.1107, 0.9813], ["O", 0.0624, 0.388, 0.823], ["N", 0.7416, 0.0429, 0.5605]]}, "run_times": ["r²SCAN and HSE06 on the channel's crystal in our DFT code (8 atoms): 28 s on 16 vCPUs (AMD EPYC).", "melt, quench and vibrations of the glass with PET-MAD, 6 runs (117 atoms): 2,857 to 3,039 s each on 4 vCPUs (AMD EPYC).", "r²SCAN relaxation of the glass in our DFT code, 6 runs (117 atoms): 100 to 266 s each on 16 vCPUs (AMD EPYC, Intel Xeon).", "levels of the glass in our DFT code, once with HSE06 and twice with dielectric-dependent PBE0, 6 runs (117 atoms): 205 to 927 s each on 16 vCPUs (AMD EPYC, Intel Xeon).", "melt and quench of the insulator on the channel with PET-MAD, 10 runs (265 atoms): 880 to 2,311 s each on 16 vCPUs (AMD EPYC, Intel Xeon).", "r²SCAN relaxation of the stack in our DFT code, 10 runs (265 atoms): 203 to 427 s each on 16 vCPUs (AMD EPYC, Intel Xeon)."]}